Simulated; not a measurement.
{"series": "dissociative adsorption, as the site changes (reaction: SiHCl₃(g) → SiHCl₂* + Cl*; crystal: Ge; face: (001)-2×1; cover of the other sites: H; site's atoms: Ge and Sn)", "what_changes": "the site", "about": "These values are gathered from the members' own records, and the series may have further members that aren't given here. A pair of members is compared in the methods that have both. The methods disagree on it if two put it in opposite orders, each by more than any stated margin, and it's otherwise too close to tell if one is within that margin. Signs are counted likewise. A percentage is null where the mean size is within the margin. Agreement between methods doesn't show that they're right.", "quantities": [{"quantity": "the barrier from the lowest earlier minimum on the surface to the saddle, in eV", "methods_and_checks": ["Plane-wave PAW DFT on slabs in the DFT code, with no zero-point terms. A learned potential proposed the structures, r²SCAN+rVV10 converged them, and any other method is a single point on those. This sort of step missed our check against measurements. Against 3 measured activation energies of hydrides' and HCl's sticking on Si(001) and Ge(001), with zero-point terms added and the lowest of our mechanisms for each, r²SCAN+rVV10 was off by 0.33 eV on average (98% of their mean size), and too low in each. On the same structures the error was 0.26 eV (77%) in HSE06-D3(BJ), 0.21 eV (62%) in rev-vdW-DF2, 0.19 eV (57%) in RPBE. An apparent activation energy of sticking is only a rough measure of the saddle's energy from the gas. RPBE has no dispersion term, so can put a state that dispersion binds, as it does a large adsorbed molecule, far too high. The methods' agreement is therefore also counted without it. A value “on a cluster” is a hybrid's on the slab, corrected to the named method on a cluster that is cut from it, and so isn't independent of that hybrid's."], "members": [{"member": "at neighbouring atoms of two dimers in one row (bare Ge and bare Sn)", "r²SCAN+rVV10": 0.43, "HSE06-D3(BJ)": 0.45, "rev-vdW-DF2": 0.49, "RPBE": 0.42, "ωB97M-V on a cluster": 0.53}, {"member": "at the two atoms of one dimer (bare Ge and bare Sn)", "r²SCAN+rVV10": 0.56, "HSE06-D3(BJ)": 0.63, "rev-vdW-DF2": 0.68, "RPBE": 0.59, "ωB97M-V on a cluster": 0.73}], "agreement": {"margin": 0.03, "all methods but RPBE and ωB97M-V on a cluster": {"on_each_member's_sign": {"agree": 2, "disagree": 0}, "on_each_pair's_order": {"agree": 1, "disagree": 0}}, "all methods": {"on_each_member's_sign": {"agree": 2, "disagree": 0}, "on_each_pair's_order": {"agree": 1, "disagree": 0}}, "HSE06-D3(BJ) against r²SCAN+rVV10": {"on_each_member's_sign": {"agree": 2, "disagree": 0}, "on_each_pair's_order": {"agree": 1, "disagree": 0}, "mean_difference": 0.045, "mean_absolute_difference_as_percent_of_the_mean_size": 9.1, "mean_absolute_difference_in_changes_between_members_as_percent_of_their_mean_size": 38.5}, "rev-vdW-DF2 against r²SCAN+rVV10": {"on_each_member's_sign": {"agree": 2, "disagree": 0}, "on_each_pair's_order": {"agree": 1, "disagree": 0}, "mean_difference": 0.09, "mean_absolute_difference_as_percent_of_the_mean_size": 18.2, "mean_absolute_difference_in_changes_between_members_as_percent_of_their_mean_size": 46.2}, "RPBE against r²SCAN+rVV10": {"on_each_member's_sign": {"agree": 2, "disagree": 0}, "on_each_pair's_order": {"agree": 1, "disagree": 0}, "mean_difference": 0.01, "mean_absolute_difference_as_percent_of_the_mean_size": 4.0, "mean_absolute_difference_in_changes_between_members_as_percent_of_their_mean_size": 30.8}, "ωB97M-V on a cluster against r²SCAN+rVV10": {"on_each_member's_sign": {"agree": 2, "disagree": 0}, "on_each_pair's_order": {"agree": 1, "disagree": 0}, "mean_difference": 0.135, "mean_absolute_difference_as_percent_of_the_mean_size": 27.3, "mean_absolute_difference_in_changes_between_members_as_percent_of_their_mean_size": 53.8}}}, {"quantity": "the largest rise on the whole way from the reactants to the products, any desorption included, in eV", "methods_and_checks": ["Plane-wave PAW DFT on slabs in the DFT code, with no zero-point terms. A learned potential proposed the structures, r²SCAN+rVV10 converged them, and any other method is a single point on those. This sort of step missed our check against measurements. Against 3 measured activation energies of hydrides' and HCl's sticking on Si(001) and Ge(001), with zero-point terms added and the lowest of our mechanisms for each, r²SCAN+rVV10 was off by 0.33 eV on average (98% of their mean size), and too low in each. On the same structures the error was 0.26 eV (77%) in HSE06-D3(BJ), 0.21 eV (62%) in rev-vdW-DF2, 0.19 eV (57%) in RPBE. An apparent activation energy of sticking is only a rough measure of the saddle's energy from the gas. RPBE has no dispersion term, so can put a state that dispersion binds, as it does a large adsorbed molecule, far too high. The methods' agreement is therefore also counted without it. A value “on a cluster” is a hybrid's on the slab, corrected to the named method on a cluster that is cut from it, and so isn't independent of that hybrid's."], "members": [{"member": "at neighbouring atoms of two dimers in one row (bare Ge and bare Sn)", "r²SCAN+rVV10": 0.43, "HSE06-D3(BJ)": 0.45, "rev-vdW-DF2": 0.49, "RPBE": 0.8, "ωB97M-V on a cluster": 0.53}, {"member": "at the two atoms of one dimer (bare Ge and bare Sn)", "r²SCAN+rVV10": 0.56, "HSE06-D3(BJ)": 0.63, "rev-vdW-DF2": 0.68, "RPBE": 0.85, "ωB97M-V on a cluster": 0.73}], "agreement": {"margin": 0.03, "all methods but RPBE and ωB97M-V on a cluster": {"on_each_member's_sign": {"agree": 2, "disagree": 0}, "on_each_pair's_order": {"agree": 1, "disagree": 0}}, "all methods": {"on_each_member's_sign": {"agree": 2, "disagree": 0}, "on_each_pair's_order": {"agree": 1, "disagree": 0}}, "HSE06-D3(BJ) against r²SCAN+rVV10": {"on_each_member's_sign": {"agree": 2, "disagree": 0}, "on_each_pair's_order": {"agree": 1, "disagree": 0}, "mean_difference": 0.045, "mean_absolute_difference_as_percent_of_the_mean_size": 9.1, "mean_absolute_difference_in_changes_between_members_as_percent_of_their_mean_size": 38.5}, "rev-vdW-DF2 against r²SCAN+rVV10": {"on_each_member's_sign": {"agree": 2, "disagree": 0}, "on_each_pair's_order": {"agree": 1, "disagree": 0}, "mean_difference": 0.09, "mean_absolute_difference_as_percent_of_the_mean_size": 18.2, "mean_absolute_difference_in_changes_between_members_as_percent_of_their_mean_size": 46.2}, "RPBE against r²SCAN+rVV10": {"on_each_member's_sign": {"agree": 2, "disagree": 0}, "on_each_pair's_order": {"agree": 1, "disagree": 0}, "mean_difference": 0.33, "mean_absolute_difference_as_percent_of_the_mean_size": 66.7, "mean_absolute_difference_in_changes_between_members_as_percent_of_their_mean_size": 61.5}, "ωB97M-V on a cluster against r²SCAN+rVV10": {"on_each_member's_sign": {"agree": 2, "disagree": 0}, "on_each_pair's_order": {"agree": 1, "disagree": 0}, "mean_difference": 0.135, "mean_absolute_difference_as_percent_of_the_mean_size": 27.3, "mean_absolute_difference_in_changes_between_members_as_percent_of_their_mean_size": 53.8}}}, {"quantity": "the saddle's energy from the gas, in eV", "methods_and_checks": ["Plane-wave PAW DFT on slabs in the DFT code, with no zero-point terms. A learned potential proposed the structures, r²SCAN+rVV10 converged them, and any other method is a single point on those. This sort of step missed our check against measurements. Against 3 measured activation energies of hydrides' and HCl's sticking on Si(001) and Ge(001), with zero-point terms added and the lowest of our mechanisms for each, r²SCAN+rVV10 was off by 0.33 eV on average (98% of their mean size), and too low in each. On the same structures the error was 0.26 eV (77%) in HSE06-D3(BJ), 0.21 eV (62%) in rev-vdW-DF2, 0.19 eV (57%) in RPBE. An apparent activation energy of sticking is only a rough measure of the saddle's energy from the gas. RPBE has no dispersion term, so can put a state that dispersion binds, as it does a large adsorbed molecule, far too high. The methods' agreement is therefore also counted without it. A value “on a cluster” is a hybrid's on the slab, corrected to the named method on a cluster that is cut from it, and so isn't independent of that hybrid's."], "members": [{"member": "at neighbouring atoms of two dimers in one row (bare Ge and bare Sn)", "r²SCAN+rVV10": -0.07, "HSE06-D3(BJ)": -0.24, "rev-vdW-DF2": 0.06, "RPBE": 0.8, "ωB97M-V on a cluster": -0.13}, {"member": "at the two atoms of one dimer (bare Ge and bare Sn)", "r²SCAN+rVV10": 0.13, "HSE06-D3(BJ)": 0.01, "rev-vdW-DF2": 0.28, "RPBE": 0.85, "ωB97M-V on a cluster": 0.13}], "agreement": {"margin": 0.03, "all methods but RPBE and ωB97M-V on a cluster": {"on_each_member's_sign": {"agree": 0, "disagree": 1, "too_close_to_tell": 1}, "on_each_pair's_order": {"agree": 1, "disagree": 0}}, "all methods": {"on_each_member's_sign": {"agree": 0, "disagree": 1, "too_close_to_tell": 1}, "on_each_pair's_order": {"agree": 1, "disagree": 0}}, "HSE06-D3(BJ) against r²SCAN+rVV10": {"on_each_member's_sign": {"agree": 1, "disagree": 0, "too_close_to_tell": 1}, "on_each_pair's_order": {"agree": 1, "disagree": 0}, "mean_difference": -0.145, "mean_absolute_difference_as_percent_of_the_mean_size": 145.0, "mean_absolute_difference_in_changes_between_members_as_percent_of_their_mean_size": 25.0}, "rev-vdW-DF2 against r²SCAN+rVV10": {"on_each_member's_sign": {"agree": 1, "disagree": 1}, "on_each_pair's_order": {"agree": 1, "disagree": 0}, "mean_difference": 0.14, "mean_absolute_difference_as_percent_of_the_mean_size": 140.0, "mean_absolute_difference_in_changes_between_members_as_percent_of_their_mean_size": 10.0}, "RPBE against r²SCAN+rVV10": {"on_each_member's_sign": {"agree": 1, "disagree": 1}, "on_each_pair's_order": {"agree": 1, "disagree": 0}, "mean_difference": 0.795, "mean_absolute_difference_as_percent_of_the_mean_size": 795.0, "mean_absolute_difference_in_changes_between_members_as_percent_of_their_mean_size": 75.0}, "ωB97M-V on a cluster against r²SCAN+rVV10": {"on_each_member's_sign": {"agree": 2, "disagree": 0}, "on_each_pair's_order": {"agree": 1, "disagree": 0}, "mean_difference": -0.03, "mean_absolute_difference_as_percent_of_the_mean_size": 30.0, "mean_absolute_difference_in_changes_between_members_as_percent_of_their_mean_size": 30.0}}}, {"quantity": "the adsorption energy, in eV", "methods_and_checks": ["Plane-wave PAW DFT on slabs in the DFT code, with no zero-point terms. A learned potential proposed the structures, r²SCAN+rVV10 converged them, and any other method is a single point on those. This sort of step missed our check against measurements. Against 3 measured activation energies of hydrides' and HCl's sticking on Si(001) and Ge(001), with zero-point terms added and the lowest of our mechanisms for each, r²SCAN+rVV10 was off by 0.33 eV on average (98% of their mean size), and too low in each. On the same structures the error was 0.26 eV (77%) in HSE06-D3(BJ), 0.21 eV (62%) in rev-vdW-DF2, 0.19 eV (57%) in RPBE. An apparent activation energy of sticking is only a rough measure of the saddle's energy from the gas. RPBE has no dispersion term, so can put a state that dispersion binds, as it does a large adsorbed molecule, far too high. The methods' agreement is therefore also counted without it. A value “on a cluster” is a hybrid's on the slab, corrected to the named method on a cluster that is cut from it, and so isn't independent of that hybrid's."], "members": [{"member": "at neighbouring atoms of two dimers in one row (bare Ge and bare Sn)", "r²SCAN+rVV10": -0.5, "HSE06-D3(BJ)": -0.69, "rev-vdW-DF2": -0.44, "RPBE": 0.38, "ωB97M-V on a cluster": -0.66}, {"member": "at the two atoms of one dimer (bare Ge and bare Sn)", "r²SCAN+rVV10": -0.44, "HSE06-D3(BJ)": -0.62, "rev-vdW-DF2": -0.4, "RPBE": 0.26, "ωB97M-V on a cluster": -0.6}], "agreement": {"margin": 0.03, "all methods but RPBE and ωB97M-V on a cluster": {"on_each_member's_sign": {"agree": 2, "disagree": 0}, "on_each_pair's_order": {"agree": 1, "disagree": 0}}, "all methods": {"on_each_member's_sign": {"agree": 0, "disagree": 2}, "on_each_pair's_order": {"agree": 0, "disagree": 1}}, "HSE06-D3(BJ) against r²SCAN+rVV10": {"on_each_member's_sign": {"agree": 2, "disagree": 0}, "on_each_pair's_order": {"agree": 1, "disagree": 0}, "mean_difference": -0.185, "mean_absolute_difference_as_percent_of_the_mean_size": 39.4, "mean_absolute_difference_in_changes_between_members_as_percent_of_their_mean_size": 16.7}, "rev-vdW-DF2 against r²SCAN+rVV10": {"on_each_member's_sign": {"agree": 2, "disagree": 0}, "on_each_pair's_order": {"agree": 1, "disagree": 0}, "mean_difference": 0.05, "mean_absolute_difference_as_percent_of_the_mean_size": 10.6, "mean_absolute_difference_in_changes_between_members_as_percent_of_their_mean_size": 33.3}, "RPBE against r²SCAN+rVV10": {"on_each_member's_sign": {"agree": 0, "disagree": 2}, "on_each_pair's_order": {"agree": 0, "disagree": 1}, "mean_difference": 0.79, "mean_absolute_difference_as_percent_of_the_mean_size": 168.1, "mean_absolute_difference_in_changes_between_members_as_percent_of_their_mean_size": 300.0}, "ωB97M-V on a cluster against r²SCAN+rVV10": {"on_each_member's_sign": {"agree": 2, "disagree": 0}, "on_each_pair's_order": {"agree": 1, "disagree": 0}, "mean_difference": -0.16, "mean_absolute_difference_as_percent_of_the_mean_size": 34.0, "mean_absolute_difference_in_changes_between_members_as_percent_of_their_mean_size": 0.0}}}, {"quantity": "the reaction energy, in eV", "methods_and_checks": ["Plane-wave PAW DFT on slabs in the DFT code, with no zero-point terms. A learned potential proposed the structures, r²SCAN+rVV10 converged them, and any other method is a single point on those. This sort of step missed our check against measurements. Against 3 measured activation energies of hydrides' and HCl's sticking on Si(001) and Ge(001), with zero-point terms added and the lowest of our mechanisms for each, r²SCAN+rVV10 was off by 0.33 eV on average (98% of their mean size), and too low in each. On the same structures the error was 0.26 eV (77%) in HSE06-D3(BJ), 0.21 eV (62%) in rev-vdW-DF2, 0.19 eV (57%) in RPBE. An apparent activation energy of sticking is only a rough measure of the saddle's energy from the gas. RPBE has no dispersion term, so can put a state that dispersion binds, as it does a large adsorbed molecule, far too high. The methods' agreement is therefore also counted without it. A value “on a cluster” is a hybrid's on the slab, corrected to the named method on a cluster that is cut from it, and so isn't independent of that hybrid's."], "members": [{"member": "at neighbouring atoms of two dimers in one row (bare Ge and bare Sn)", "r²SCAN+rVV10": -1.73, "HSE06-D3(BJ)": -1.97, "rev-vdW-DF2": -1.35, "RPBE": -0.69}, {"member": "at the two atoms of one dimer (bare Ge and bare Sn)", "r²SCAN+rVV10": -1.58, "HSE06-D3(BJ)": -1.8, "rev-vdW-DF2": -1.22, "RPBE": -0.49}], "agreement": {"margin": 0.03, "all methods but RPBE": {"on_each_member's_sign": {"agree": 2, "disagree": 0}, "on_each_pair's_order": {"agree": 1, "disagree": 0}}, "all methods": {"on_each_member's_sign": {"agree": 2, "disagree": 0}, "on_each_pair's_order": {"agree": 1, "disagree": 0}}, "HSE06-D3(BJ) against r²SCAN+rVV10": {"on_each_member's_sign": {"agree": 2, "disagree": 0}, "on_each_pair's_order": {"agree": 1, "disagree": 0}, "mean_difference": -0.23, "mean_absolute_difference_as_percent_of_the_mean_size": 13.9, "mean_absolute_difference_in_changes_between_members_as_percent_of_their_mean_size": 13.3}, "rev-vdW-DF2 against r²SCAN+rVV10": {"on_each_member's_sign": {"agree": 2, "disagree": 0}, "on_each_pair's_order": {"agree": 1, "disagree": 0}, "mean_difference": 0.37, "mean_absolute_difference_as_percent_of_the_mean_size": 22.4, "mean_absolute_difference_in_changes_between_members_as_percent_of_their_mean_size": 13.3}, "RPBE against r²SCAN+rVV10": {"on_each_member's_sign": {"agree": 2, "disagree": 0}, "on_each_pair's_order": {"agree": 1, "disagree": 0}, "mean_difference": 1.06, "mean_absolute_difference_as_percent_of_the_mean_size": 64.4, "mean_absolute_difference_in_changes_between_members_as_percent_of_their_mean_size": 33.3}}}]}